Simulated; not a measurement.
{"formula": "KSb(PO4)2", "space_group": "R-3", "property": "band gap", "method": {"name": "HSE06, without phonons or spin–orbit coupling, but for the values that name the coupling", "program": "dft"}, "notes": ["HSE06's band edges were sought on its k-mesh, at points where the ground state's bands lie at or near their edges, and where its own levels pointed to a narrower gap. So a place that symmetry doesn't fix is usually taken from those bands, and is only rough.", "The change that spin–orbit coupling makes to the gap is from HSE06 made self-consistent with it.", "Coordinates of k are in the reciprocal axes of the conventional cell."], "structure": {"cell": {"a": 4.784, "c": 25.423}, "sites": [["K", "3a", 0, 0, 0], ["Sb", "3b", 0, 0, 0.5], ["P", "6c", 0, 0, 0.2355], ["O", "6c", 0, 0, 0.2936], ["O", "18f", 0.017, 0.3787, 0.8792]], "relaxed_in": "r²SCAN", "starting_structure": "a calculated one from the Materials Project"}, "values": {"band_gap_eV": 5.22, "gap_type": "indirect", "valence_top_at": "zone-boundary point k = (0, 0, 1.5)", "conduction_bottom_at": "Γ", "least_direct_gap_eV": 5.39, "least_direct_gap_at": "near k = (0, 0, 0.67)", "band_gap_with_spin_orbit_eV": 5.22, "least_direct_gap_with_spin_orbit_eV": 5.39}, "ground_state": {"method": "r²SCAN", "program": "dft", "energy_above_hull_meV_per_atom": 0, "band_gap_eV": 4.08, "band_gap_with_spin_orbit_eV": 4.07, "magnetic_order": "none"}, "notes_on_the_results": {"on_the_method": {"known_error": "In our tests on crystals other than halides to which it gave 4 to 6 eV, HSE06 missed 14 measured band gaps by 0.4 eV on average, nearly always too narrow, and 28 edges of absorption by as much, either way."}}, "run_times": {"this_property": ["HSE06 single point with band energies, 2 runs (12 atoms): 10 s (25 k-points, bands at 2 k-points) and 11 s (32 k-points, bands at 1 k-point) on 16 vCPUs (AMD EPYC).", "HSE06+SOC single point with band energies (12 atoms, 25 k-points, bands at 2 k-points): 49 s on 16 vCPUs (AMD EPYC).", "Together these used 19 vCPU-minutes."]}}